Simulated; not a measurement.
{"formula": "Hf2Mn3Al", "space_group": "P6_3/mmc", "property": "magnetocrystalline anisotropy and orbital moments", "method": {"name": "r²SCAN with spin–orbit coupling, in the projected form, by second variation, summed by tetrahedra, without the spins' canting", "program": "dft", "known_error": "On 20 ferromagnetic metals in our tests, given their measured structures and orders, it had the measured easy direction for 16 and the anisotropy constant within a factor of two for 10, but another order can reverse its sign. r²SCAN has no unique form for spins that can tilt. On 60 random magnets with small cells, in the DFT code but with smearing, older PAW data and coarser k-meshes, the spin–orbit part in its multicollinear form, which we trust less, differed from the projected form's by a median of 21%, and had the other sign for 6."}, "notes": ["With so heavy an element, second variation can be a third off a self-consistent result.", "The anisotropy is for 0 K, and includes the dipolar energy. We haven't tested the orbital moments against measurements.", "The remaining notes are on the crystal's structure and ground state.", "r²SCAN can give a metal moments that are too large, or that the real one lacks, and can choose the wrong order.", "r²SCAN's large moments on Mn made several metals' volumes over 5% too large in our tests."], "caution": "The crystal's structure or ground state is in some doubt; see the notes after the results.", "values": {"anisotropy_constant_MJ_per_m3": 2.42, "anisotropy_energy_meV_per_magnetic_atom": 0.49, "easy_axis": "c", "hard_axis": "[1 −1 0]", "direction_is_clear_of_the_k_point_error": true, "orbital_moments_μB": {"spins along c": {"Hf": -0.009, "Mn": -0.018}, "spins along [110]": {"Hf": -0.025, "Mn": -0.011}}}, "structure": {"cell": {"a": 5.18, "c": 8.391}, "sites": [["Hf", "4f", "1/3", "2/3", 0.067], ["Mn", "6h", 0.8281, 0.6562, 0.25], ["Al", "2a", 0, 0, 0]], "relaxed_in": "r²SCAN", "starting_structure": "a calculated one from the Open Quantum Materials Database"}, "ground_state": {"method": "r²SCAN", "program": "dft", "energy_above_hull_meV_per_atom": 2, "magnetic_order": "antiferromagnetic"}, "notes_on_the_results": {"notes": ["In the calculated order, spins are opposed in 2/3 of the Mn–Mn pairs at 2.51 Å and in 2/3 at 2.67 Å. The real crystal's pattern can be another.", "Spin–orbit coupling is added to the collinear state by second variation. In r²SCAN the spin moments within atomic spheres are Hf ±0.13; Mn ±3.19 and ±3.08 μB.", "The easiest direction is c. Spins along [110] cost 0.49 meV per magnetic atom more, and along [1 −1 0], the hardest, 1.07. The barrier between the first two is K = 2.42 MJ/m³, to within about 0.12 from the k-points and how they are summed. The order has less symmetry than the crystal, and these directions are for one of its domains.", "In meV per magnetic atom, the energy along [110] less that along c is made of +0.54 from spin–orbit coupling in second variation with smearing, −0.03 from removing the smearing and −0.02 from the dipolar fields between the atoms (without a sample's shape). Half the change in each element's spin–orbit energy is Hf +0.47, Mn +0.06, Al +0.00. That splits what two elements cause together equally between them, and would add up to the first part if second order were exact.", "Orbital moments are means over a site's atoms, projected on orthogonalised (Löwdin) atomic orbitals, in second variation, and positive where parallel to the atom's spin.", "The dipolar part is summed over the spin density of the run without spin–orbit coupling. It leaves out each atom's field on itself, taking an atom to be all the points that lie nearest to it.", "In its projected form, r²SCAN sees the spin density only along the direction that is being tested, so a tilt of the spins away from that direction has no exchange field. Symmetry lets the spins cant when they lie along some of these directions. The projected form leaves out the energy of that canting, which can exceed the whole anisotropy, and reverse its sign.", "The finest k-mesh has 1,440 points. The directions' energies are summed on it by tetrahedra, which have no smearing but converge more slowly with the k-mesh. The density, the spin and orbital moments and the elements' shares have a Gaussian smearing of 0.1 eV. The PAW data and the cutoff, of 528 eV, are the defaults of the DFT code.", "The remaining notes are on the crystal's structure and ground state.", "A non-collinear magnetic order, of which none was calculated, is likely to be lower.", "In its magnetic order, a distortion strains the crystal by up to 1.9% and shifts atoms by up to 0.03 Å, which is averaged out in the structure that is given."]}, "run_times": {"this_property": ["r²SCAN single point (12 atoms, 180 k-points, spin-polarised): 83 s on 8 vCPUs (Intel Xeon).", "NumPy and SciPy, dipolar sum over the spin density: 9 s on 8 vCPUs (Intel Xeon).", "r²SCAN single point with force-theorem magnetic anisotropy, continued from the converged state (12 atoms, 180 k-points, 1,440-point k-mesh for the non-self-consistent bands, spin-polarised): 11 min on 8 vCPUs (Intel Xeon).", "Together these used 1.7 vCPU-hours."]}}